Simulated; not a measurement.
{"formula": "Ta2Nb3B6", "space_group": "Cmmm", "property": "plasma frequency and Fermi velocity", "method": {"name": "r²SCAN", "program": "The DFT code and BoltzTraP2 26.3.1", "known_error": "In our tests on 28 metals, its plasma frequencies missed the measured ones by 13% in the median and were mostly too high, most of all in the magnets Fe and FeSn, at 1.7 and 2.6 times the measured."}, "notes": ["BoltzTraP2 interpolated the bands from 417 irreducible k-points. The sums over the Fermi surface are at 300 K, without spin–orbit coupling. The plasma frequency is Drude's, unscreened. All electrons are taken to have one mean free path λ, which isn't calculated. Correlations that make electrons heavier are left out."], "structure": {"cell": {"a": 3.15, "b": 22.741, "c": 3.297}, "sites": [["Ta", "4i", 0, 0.3055, 0], ["Nb", "2c", 0.5, 0, 0.5], ["Nb", "4j", 0, 0.1145, 0.5], ["B", "4i", 0, 0.0397, 0], ["B", "4i", 0, 0.4179, 0], ["B", "4j", 0, 0.2268, 0.5]], "relaxed_in": "r²SCAN", "starting_structure": "a calculated one from the Open Quantum Materials Database"}, "values": {"plasma_frequency_eV": 5.01, "rms_fermi_velocity_1e5_m_per_s": 6.57, "resistivity_times_mean_free_path_1e-16_ohm_m2": 13.3, "lowest_plasma_frequency_eV": 4.69, "highest_plasma_frequency_eV": 5.27, "resistivity_times_mean_free_path_along_best_axis_1e-16_ohm_m2": 12.1, "resistivity_times_mean_free_path_along_worst_axis_1e-16_ohm_m2": 14.9}, "ground_state": {"method": "r²SCAN", "program": "dft", "energy_above_hull_meV_per_atom": 1, "magnetic_order": "none"}, "notes_on_the_results": {"notes": ["The plasma frequency is 5.27 eV along a, 5.07 along b and 4.69 along c, with a root mean square of 5.01. On their own k-mesh, these sums have 0.24 states per eV and atom at the Fermi level.", "The resistivity times λ is 12.1 × 10⁻¹⁶ Ω m² along a, 13.2 along b and 14.9 along c, with a harmonic mean of 13.3."]}, "run_times": {"this_property": ["r²SCAN single point with band energies, 3 runs (11 atoms, 560 k-points): from 8 s (bands at 128 k-points) to 21 s (bands at 320 k-points) on 16 vCPUs, summing to 50 s.", "BoltzTraP2, band interpolation and Boltzmann transport, 2 runs (11 atoms, 6 bands): 11 s (128 irreducible k-points) and 11 s (417 irreducible k-points) on 4 vCPUs (AMD EPYC).", "Together these used 15 vCPU-minutes."]}}